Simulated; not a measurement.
{"formula": "CuCr3O8", "space_group": "C2/m", "property": "magnetic ground state among collinear orders", "method": {"name": "r²SCAN+U (U = 3 eV on Cu and 1 eV on Cr)", "program": "dft", "known_error": "On oxides and halides with a U in our tests, it told rightly whether a magnet has a net moment or is an antiferromagnet in 158 of 184, missed measured ordered moments by 0.3 μB on average, and gave an order to 10 of 11 that really have none. Its competing phases and elements may have used one too. Put on one zero, their energies agreed within 0.13 meV per atom in nine of ten, but about one magnetic run in fifty ended in another state."}, "notes": ["The moments are spins alone, and a site's is that within a sphere whose radius is about 0.4 of its atom's shortest bond.", "A label such as Cr1 counts that element's sites, in the structure's order.", "In our tests on oxides, the gap in r²SCAN with a U missed measured ones by 0.5 eV on average, and was about as often too wide as too narrow."], "caution": "Some of these results are doubtful; see the notes after them.", "structure": {"cell": {"a": 8.204, "b": 5.493, "c": 6.365, "beta": 93.05}, "sites": [["Cu", "2a", 0, 0, 0], ["Cr", "2c", 0, 0, 0.5], ["Cr", "4i", 0.3523, 0, 0.2643], ["O", "4i", 0.2402, 0, 0.0495], ["O", "4i", 0.2333, 0, 0.4629], ["O", "8j", 0.0311, 0.2459, 0.7259]], "relaxed_in": "r²SCAN+U (U = 3 eV on Cu and 1 eV on Cr)", "starting_structure": "a calculated one from the Alexandria database"}, "values": {"magnetic_order": "ferromagnetic", "kind_of_order_is_decided_in_this_method": true, "net_moment_μB_per_formula_unit": 3.0, "magnetisation_T": 0.24, "site_moments_μB": {"Cu": -0.12, "Cr1": 2.35, "Cr2": 0.19, "O2": -0.05}, "list_of_orders": [{"order": "parallel spins", "energy_meV_per_magnetic_atom": 0}, {"order": "spins opposed in half of the Cr1–Cr1 pairs at 4.94 Å and none at 6.37 Å", "energy_meV_per_magnetic_atom": 1.4}, {"order": "spins opposed in half of the Cr1–Cr1 pairs at 4.94 Å and all at 6.37 Å", "energy_meV_per_magnetic_atom": 3.6}, {"order": "spins opposed in 1/4 of the Cr1–Cr1 pairs at 4.94 Å and all at 6.37 Å", "energy_meV_per_magnetic_atom": 4.1}, {"order": "spins opposed in all of the Cr1–Cr1 pairs at 4.94 Å and none at 6.37 Å", "energy_meV_per_magnetic_atom": 14.4}]}, "ground_state": {"method": "r²SCAN+U", "program": "dft", "energy_above_hull_meV_per_atom": 45}, "notes_on_the_results": {"notes": ["By their coarse meshes of k-points, the list's energies can be several meV off.", "This is the lowest state found from eight collinear starts. The list's distances and energies, per magnetic atom, are from rougher runs with fewer k-points, on the structure relaxed from parallel spins. With the two compared states relaxed and with the full k-points, the best other state lies 1.2 meV per magnetic atom higher. The list leaves out further states, from +4.7 up. The atoms that count as magnetic here are 1/3 of the Cr.", "The electrons with a U may settle in several states, and this is the lowest that a search found in this cell."]}}